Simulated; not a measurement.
{"material": "Pb(001) on HfO₂(111) (baddeleyite structure)", "family": "metal films on oxides and halides", "design": {"metal": "Pb(001)", "substrate": "HfO2(111)"}, "interface": "Pb(001) on HfO₂(111) (baddeleyite structure)", "metal_structure": "fcc", "model": "A clean film on a clean face, at 0 K. It is strained to a common cell with at least six of its atoms to a layer, and never to a smaller one or a multiple of that, even where the two lattices match, so it usually meets the face at many different sites. The work of adhesion is the work to part them, or twice the metal's surface energy if that is less. The contact angle follows from it by the Young–Dupré equation.", "method": "r²SCAN+rVV10 with PAW at 450 eV, in the DFT code. The learned potential PET-MAD searched for the face's reconstruction and the film's placing, and DFT relaxed the lowest that it found, with the ceramic's lower half held and the film's outer layers rigid. There is no dipole correction. Each material's crystal and surface energy, and an insulator's band edges, were calculated once beforehand, and aren't among this design's timed runs.", "check_against_measurements": {"summary": "The work of adhesion was compared with published wetting, mostly read at second hand (Harding 1970, Ogino 1973, Li 1992, Gladkikh 2015, and others). Nearly all is of liquid drops, whose works were divided by 0.78, the median ratio of the liquids' measured tensions to the calculated surface energies. On 46 pairs, changes were 0.73 J/m² off, against 0.84 for predicting none, but changes of substrate alone were no better than predicting none, and Fe, Co and Ni on silica came out about 1 J/m² too low. So the least change is supported only for a change of metal. A single contact angle, fitted to all pairs, does better, at 0.60. Pairs that reacted in the laboratory were left out, though some are allowed here, such as Ti on MgO. The angle was not scored, and the height and the barrier are unchecked. Three pairs that were found later, on Y₂O₃ and BaTiO₃, were missed by 0.4 to 0.6 J/m², and leave those figures nearly as they are. Only 16 of the listed crystals were compared, so the rest are unchecked, as are films of Sb, Bi and compounds.", "properties": {"work of adhesion": {"bar": "missed, with an error in a change of 0.73 J/m² where at most 0.45 was allowed, and 73% of signs right where 80% were needed", "least_change_taken_as_resolved": "0.8 J/m²"}}, "failed": {"a work of adhesion's change between two substrates": "an error in a change of 0.68 J/m², against a bar of 0.45 and 0.60 for predicting no change"}}, "work_of_adhesion_J_per_m2": 0.38, "work_to_part_J_per_m2": 0.38, "work_to_part_before_sides_relax_J_per_m2": 0.4, "work_to_part_by_PET_MAD_J_per_m2": 0.18, "given_back_as_sides_relax_J_per_m2": {"film": 0.01, "ceramic": 0.01}, "contact_angle_degrees": 100, "metal_surface_energy_J_per_m2": 0.47, "ceramic_surface_energy_mean_of_both_faces_J_per_m2": 1.7, "first_layer_above_highest_ceramic_atom_angstrom": 2.67, "first_layer_to_nearest_ceramic_atom": {"Pb–O": {"least_angstrom": 2.67, "mean_angstrom": 3.29, "film_atoms": 12, "film_atoms_near_the_least": 3, "near_means_within_angstrom": 0.35}, "Pb–Hf": {"least_angstrom": 3.98, "mean_angstrom": 4.15, "film_atoms": 12, "film_atoms_near_the_least": 11, "near_means_within_angstrom": 0.35}}, "in_the_top_angstrom_of_a_cell_of_the_bare_face": "4 O and 1 Hf", "area_angstrom2": 146.1, "film_principal_strains": [0.0611, -0.0649], "angle_as_laid_between_film_shortest_in_plane_bond_and_face_shortest_repeat_degrees": 0.0, "k_mesh": [4, 2, 1], "electron_barrier_with_HSE06_edges_eV": 1.49, "ceramic_HSE06_gap_on_its_mesh_eV": 5.71, "barrier_range_over_the_middle_atoms_eV": 0.87, "barrier_definition": "The bulk's HSE06 conduction edge, lined up on the electrostatic potential at the slab's middle atoms, less the slab's r²SCAN+rVV10 Fermi level. The range is the span of those atoms' line-ups. That span is between single sites of a thin, relaxed slab, and isn't the mean's error. In 173 test designs the innermost atoms alone moved the mean by at most about 0.25 eV.", "bulk_HSE06_and_r2SCAN_edges_seconds_on_16_CPUs": 60, "crystals": ["HfO₂ is indexed in P21/c, with a = 5.092 Å, b = 5.184 Å, c = 5.259 Å, β = 99.3°, as DFT relaxed it."], "structure_relaxed_by_PET_MAD": {"cell_angstrom": [[7.267, 0.0, 0.0], [-2.037, 20.106, 0.0], [0.0, 0.0, 29.204]], "elements": ["O", "O", "O", "O", "O", "O", "O", "O", "O", "O", "O", "O", "Hf", "Hf", "Hf", "Hf", "Hf", "Hf", "Hf", "Hf", "Hf", "Hf", "Hf", "Hf", "O", "O", "O", "O", "O", "O", "O", "O", "O", "O", "O", "O", "O", "O", "O", "O", "O", "O", "O", "O", "O", "O", "O", "O", "Hf", "Hf", "Hf", "Hf", "Hf", "Hf", "Hf", "Hf", "Hf", "Hf", "Hf", "Hf", "O", "O", "O", "O", "O", "O", "O", "O", "O", "O", "O", "O", "O", "O", "O", "O", "O", "O", "O", "O", "O", "O", "O", "O", "Hf", "Hf", "Hf", "Hf", "Hf", "Hf", "Hf", "Hf", "Hf", "Hf", "Hf", "Hf", "O", "O", "O", "O", "O", "O", "O", "O", "O", "O", "O", "O", "Pb", "Pb", "Pb", "Pb", "Pb", "Pb", "Pb", "Pb", "Pb", "Pb", "Pb", "Pb", "Pb", "Pb", "Pb", "Pb", "Pb", "Pb", "Pb", "Pb", "Pb", "Pb", "Pb", "Pb", "Pb", "Pb", "Pb", "Pb", "Pb", "Pb", "Pb", "Pb", "Pb", "Pb", "Pb", "Pb", "Pb", "Pb", "Pb", "Pb", "Pb", "Pb", "Pb", "Pb", "Pb", "Pb", "Pb", "Pb"], "positions_angstrom": [[3.306, 3.54, 5.5], [0.205, 10.242, 5.5], [4.37, 16.944, 5.5], [6.206, 2.864, 5.762], [3.104, 9.566, 5.762], [0.003, 16.268, 5.762], [1.013, 5.406, 5.832], [5.178, 12.108, 5.832], [2.077, 18.809, 5.832], [4.812, 6.222, 6.024], [1.711, 12.924, 6.024], [-1.39, 19.626, 6.024], [2.962, 5.24, 6.432], [-0.14, 11.941, 6.432], [4.026, 18.643, 6.432], [6.527, 4.831, 6.506], [3.426, 11.533, 6.506], [0.325, 18.235, 6.506], [4.325, 2.302, 6.684], [1.224, 9.004, 6.684], [5.389, 15.706, 6.684], [0.366, 1.568, 6.77], [4.532, 8.27, 6.77], [1.431, 14.972, 6.77], [5.73, 0.674, 7.08], [2.629, 7.376, 7.08], [-0.473, 14.078, 7.08], [2.417, 1.566, 7.152], [-0.684, 8.268, 7.152], [3.481, 14.97, 7.152], [4.611, 4.088, 7.614], [1.51, 10.79, 7.614], [-1.591, 17.492, 7.614], [0.294, 3.426, 7.744], [4.459, 10.128, 7.744], [1.358, 16.83, 7.744], [-0.493, 5.786, 8.302], [3.672, 12.488, 8.302], [0.571, 19.19, 8.302], [2.439, 5.121, 8.471], [-0.662, 11.823, 8.471], [3.503, 18.525, 8.471], [0.431, 0.906, 8.705], [4.596, 7.608, 8.705], [1.495, 14.31, 8.705], [4.34, 1.838, 8.887], [1.239, 8.54, 8.887], [5.405, 15.242, 8.887], [2.438, 0.87, 9.251], [-0.664, 7.572, 9.251], [3.502, 14.274, 9.251], [5.83, 0.379, 9.336], [2.729, 7.081, 9.336], [-0.372, 13.783, 9.336], [0.58, 4.411, 9.484], [4.746, 11.113, 9.484], [1.645, 17.815, 9.484], [3.981, 3.916, 9.606], [0.88, 10.616, 9.61], [5.044, 17.321, 9.607], [2.128, 2.942, 9.967], [6.292, 9.646, 9.968], [3.193, 16.347, 9.968], [5.99, 3.885, 10.169], [2.891, 10.588, 10.173], [-0.211, 17.291, 10.168], [0.876, 6.362, 10.371], [5.041, 13.063, 10.371], [1.94, 19.763, 10.372], [3.8, 5.705, 10.552], [0.7, 12.409, 10.554], [4.867, 19.11, 10.553], [6.12, 1.361, 11.117], [3.014, 8.063, 11.116], [-0.08, 14.767, 11.115], [1.816, 0.71, 11.253], [5.972, 7.41, 11.244], [2.879, 14.114, 11.253], [4.004, 3.233, 11.752], [0.902, 9.937, 11.751], [5.069, 16.639, 11.753], [0.715, 4.114, 11.785], [4.878, 10.818, 11.797], [1.784, 17.519, 11.79], [6.061, 3.211, 12.087], [2.956, 9.908, 12.092], [-0.142, 16.616, 12.084], [2.102, 2.514, 12.141], [6.27, 9.205, 12.15], [3.172, 15.912, 12.148], [5.126, 20.068, 12.329], [4.063, 6.666, 12.324], [0.961, 13.366, 12.326], [0.363, 6.245, 12.397], [4.527, 12.933, 12.392], [1.43, 19.631, 12.396], [5.791, 5.27, 12.819], [2.686, 11.974, 12.818], [-0.411, 18.666, 12.816], [2.304, 6.116, 13.051], [-0.802, 12.832, 13.051], [3.367, 19.52, 13.047], [0.232, 1.929, 13.1], [4.394, 8.62, 13.105], [1.294, 15.336, 13.105], [3.1, 1.237, 13.403], [-0.011, 7.935, 13.399], [4.169, 14.641, 13.405], [4.07, 28.196, 16.002], [4.228, 24.839, 16.124], [4.586, 21.522, 16.088], [4.98, 18.127, 16.054], [5.147, 14.792, 15.856], [3.632, 31.558, 16.086], [7.619, 28.201, 16.077], [7.94, 24.809, 16.111], [8.364, 21.484, 15.919], [8.621, 18.151, 16.125], [8.842, 14.792, 16.07], [7.242, 31.539, 16.072], [5.656, 29.851, 18.46], [5.972, 26.487, 18.427], [6.259, 23.145, 18.441], [6.634, 19.784, 18.414], [6.921, 16.452, 18.42], [7.264, 13.079, 18.435], [1.996, 29.865, 18.428], [2.319, 26.512, 18.439], [2.645, 23.168, 18.516], [3.023, 19.773, 18.459], [3.335, 16.442, 18.411], [3.646, 13.089, 18.396], [3.955, 28.196, 21.228], [4.294, 24.846, 21.228], [4.634, 21.495, 21.228], [4.973, 18.144, 21.228], [5.313, 14.793, 21.228], [3.615, 31.548, 21.228], [7.588, 28.196, 21.228], [7.928, 24.846, 21.228], [8.267, 21.495, 21.228], [8.606, 18.144, 21.228], [8.946, 14.793, 21.228], [7.248, 31.548, 21.228], [5.602, 29.872, 23.704], [5.941, 26.521, 23.704], [6.281, 23.17, 23.704], [6.62, 19.819, 23.704], [6.96, 16.468, 23.704], [7.299, 13.117, 23.704], [1.968, 29.872, 23.704], [2.308, 26.521, 23.704], [2.647, 23.17, 23.704], [2.987, 19.819, 23.704], [3.326, 16.468, 23.704], [3.666, 13.117, 23.704]]}, "structure_relaxed_by_DFT": {"cell_angstrom": [[7.267, 0.0, 0.0], [-2.037, 20.106, 0.0], [0.0, 0.0, 29.204]], "elements": ["O", "O", "O", "O", "O", "O", "O", "O", "O", "O", "O", "O", "Hf", "Hf", "Hf", "Hf", "Hf", "Hf", "Hf", "Hf", "Hf", "Hf", "Hf", "Hf", "O", "O", "O", "O", "O", "O", "O", "O", "O", "O", "O", "O", "O", "O", "O", "O", "O", "O", "O", "O", "O", "O", "O", "O", "Hf", "Hf", "Hf", "Hf", "Hf", "Hf", "Hf", "Hf", "Hf", "Hf", "Hf", "Hf", "O", "O", "O", "O", "O", "O", "O", "O", "O", "O", "O", "O", "O", "O", "O", "O", "O", "O", "O", "O", "O", "O", "O", "O", "Hf", "Hf", "Hf", "Hf", "Hf", "Hf", "Hf", "Hf", "Hf", "Hf", "Hf", "Hf", "O", "O", "O", "O", "O", "O", "O", "O", "O", "O", "O", "O", "Pb", "Pb", "Pb", "Pb", "Pb", "Pb", "Pb", "Pb", "Pb", "Pb", "Pb", "Pb", "Pb", "Pb", "Pb", "Pb", "Pb", "Pb", "Pb", "Pb", "Pb", "Pb", "Pb", "Pb", "Pb", "Pb", "Pb", "Pb", "Pb", "Pb", "Pb", "Pb", "Pb", "Pb", "Pb", "Pb", "Pb", "Pb", "Pb", "Pb", "Pb", "Pb", "Pb", "Pb", "Pb", "Pb", "Pb", "Pb"], "positions_angstrom": [[3.306, 3.54, 5.5], [0.205, 10.242, 5.5], [4.37, 16.944, 5.5], [6.206, 2.864, 5.762], [3.104, 9.566, 5.762], [0.003, 16.268, 5.762], [1.013, 5.406, 5.832], [5.178, 12.108, 5.832], [2.077, 18.809, 5.832], [4.812, 6.222, 6.024], [1.711, 12.924, 6.024], [-1.39, 19.626, 6.024], [2.962, 5.24, 6.432], [-0.14, 11.941, 6.432], [4.026, 18.643, 6.432], [6.527, 4.831, 6.506], [3.426, 11.533, 6.506], [0.325, 18.235, 6.506], [4.325, 2.302, 6.684], [1.224, 9.004, 6.684], [5.389, 15.706, 6.684], [0.366, 1.568, 6.77], [4.532, 8.27, 6.77], [1.431, 14.972, 6.77], [5.73, 0.674, 7.08], [2.629, 7.376, 7.08], [-0.473, 14.078, 7.08], [2.417, 1.566, 7.152], [-0.684, 8.268, 7.152], [3.481, 14.97, 7.152], [4.611, 4.088, 7.614], [1.51, 10.79, 7.614], [-1.591, 17.492, 7.614], [0.294, 3.426, 7.744], [4.459, 10.128, 7.744], [1.358, 16.83, 7.744], [-0.493, 5.786, 8.302], [3.672, 12.488, 8.302], [0.571, 19.19, 8.302], [2.439, 5.121, 8.471], [-0.662, 11.823, 8.471], [3.503, 18.525, 8.471], [0.431, 0.906, 8.705], [4.596, 7.608, 8.705], [1.495, 14.31, 8.705], [4.34, 1.838, 8.887], [1.239, 8.54, 8.887], [5.405, 15.242, 8.887], [2.438, 0.87, 9.251], [-0.664, 7.572, 9.251], [3.502, 14.274, 9.251], [5.83, 0.379, 9.336], [2.729, 7.081, 9.336], [-0.372, 13.783, 9.336], [0.58, 4.411, 9.484], [4.746, 11.113, 9.484], [1.645, 17.815, 9.484], [3.984, 3.912, 9.631], [0.884, 10.614, 9.634], [5.046, 17.316, 9.63], [2.12, 2.943, 9.948], [6.286, 9.645, 9.949], [3.184, 16.345, 9.946], [5.992, 3.878, 10.144], [2.892, 10.579, 10.148], [-0.212, 17.283, 10.141], [0.872, 6.364, 10.356], [5.036, 13.066, 10.357], [1.938, 19.767, 10.356], [3.804, 5.709, 10.531], [0.7, 12.41, 10.536], [4.869, 19.112, 10.532], [6.133, 1.368, 11.087], [3.031, 8.069, 11.087], [-0.07, 14.773, 11.084], [1.818, 0.712, 11.219], [5.984, 7.414, 11.22], [2.882, 14.117, 11.222], [4.011, 3.221, 11.702], [0.909, 9.92, 11.705], [5.072, 16.621, 11.704], [0.7, 4.109, 11.748], [4.867, 10.809, 11.754], [1.766, 17.512, 11.742], [6.065, 3.208, 12.083], [2.964, 9.91, 12.093], [-0.142, 16.622, 12.081], [2.1, 2.5, 12.144], [6.269, 9.201, 12.153], [3.166, 15.902, 12.152], [5.139, 20.057, 12.325], [4.068, 6.657, 12.322], [0.963, 13.363, 12.326], [0.355, 6.237, 12.394], [4.518, 12.935, 12.395], [1.432, 19.627, 12.398], [5.762, 5.276, 12.767], [2.665, 11.971, 12.767], [-0.44, 18.673, 12.765], [2.305, 6.099, 12.99], [-0.799, 12.816, 12.99], [3.375, 19.498, 12.983], [0.242, 1.919, 13.067], [4.402, 8.614, 13.076], [1.29, 15.333, 13.068], [3.118, 1.235, 13.344], [0.004, 7.934, 13.357], [4.161, 14.635, 13.36], [3.939, 28.163, 15.999], [4.312, 24.798, 16.082], [4.548, 21.484, 16.07], [5.004, 18.114, 16.032], [5.386, 14.77, 15.948], [3.589, 31.496, 16.033], [7.582, 28.207, 15.998], [7.878, 24.779, 16.061], [8.363, 21.467, 16.011], [8.638, 18.117, 16.075], [8.877, 14.75, 16.049], [7.272, 31.524, 16.013], [5.622, 29.836, 18.338], [5.947, 26.499, 18.35], [6.26, 23.125, 18.384], [6.631, 19.774, 18.357], [6.977, 16.446, 18.367], [7.273, 13.06, 18.369], [1.945, 29.836, 18.348], [2.276, 26.485, 18.358], [2.646, 23.166, 18.426], [3.009, 19.754, 18.399], [3.392, 16.412, 18.317], [3.677, 13.085, 18.331], [3.949, 28.181, 21.01], [4.289, 24.83, 21.01], [4.628, 21.479, 21.01], [4.968, 18.128, 21.01], [5.307, 14.777, 21.01], [3.61, 31.532, 21.01], [7.582, 28.181, 21.01], [7.922, 24.83, 21.01], [8.262, 21.479, 21.01], [8.601, 18.128, 21.01], [8.94, 14.777, 21.01], [7.243, 31.532, 21.01], [5.596, 29.857, 23.487], [5.936, 26.506, 23.487], [6.275, 23.155, 23.487], [6.615, 19.804, 23.487], [6.954, 16.453, 23.487], [7.294, 13.102, 23.487], [1.963, 29.857, 23.487], [2.302, 26.506, 23.487], [2.642, 23.155, 23.487], [2.981, 19.804, 23.487], [3.321, 16.453, 23.487], [3.66, 13.102, 23.487]]}, "run_times": ["search of a film's placings with PET-MAD (156 atoms): 92 s on 16 vCPUs (Intel Xeon).", "r²SCAN+rVV10 relaxation of a slab, 5 runs (48 to 156 atoms): 71 to 548 s each on 16 vCPUs (AMD EPYC, Intel Xeon).", "r²SCAN+rVV10 levels of a slab (156 atoms): 250 s on 16 vCPUs (AMD EPYC)."]}